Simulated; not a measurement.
{"material": "amorphous Al₀.₅Zr₀.₅O₁.₂₇N₀.₃₂ on monolayer MoTe₂", "family": "amorphous insulators on monolayer channels", "design": {"channel": "MoTe2", "host": "Al", "guest": "Zr", "share": 0.5, "nitrogen": 0.2}, "what": "one periodic stack of amorphous Al₀.₅Zr₀.₅O₁.₂₇N₀.₃₂ and monolayer MoTe₂, with two interfaces", "formula": "Al30Mo12Zr30H8N20O79Te24", "method": "A stack is periodic, with one perfect trigonal prismatic sheet of 12 formula units between the two faces of a film of the insulator. The film was melted and quenched alone by the learned potential PET-MAD, with every mass set to 25 u, and four hydrogens on each face, which extra anions balance (two H₂O in an oxide). Restraints kept it within 21 Å, the anions apart, and each hydrogen on an anion near its face. That potential, with D3's dispersion, laid the sheet on the film and set the stack's height. Then r²SCAN+rVV10 relaxed its atoms for up to about eight steps at Γ, and r²SCAN at one other k-point lined up the sheet and the film's middle by the potentials at their atoms. The insulator's edges are medians over 6 cells of the glass alone, which PET-MAD quenched and r²SCAN relaxed. They are from PBE0 with 1/ε∞ of exact exchange, in one snapshot of PET-MAD's zero-point and 300 K vibrations. The sheet is cut from the 2H crystal, as r²SCAN+rVV10 relaxes that. Its edges are the free sheet's in HSE06, each moved as spin–orbit coupling moves r²SCAN's. The code is our DFT code, but for the crystal, the spin–orbit shifts and the glass's ε∞, which are VASP's.", "check_against_measurements": {"summary": "This method failed its check, against 20 barriers for holes by photoemission on MoS₂ and WS₂ of one or more layers. A change of insulator was 1.31 eV off (root mean square), where 0.5 was allowed and predicting no change gives 1.28. The values were 1.0 eV off, and the worst, one each of TiO₂ and ZnO, 2.5 eV. Three changes of channel on silica were 0.95 eV off, against 0.57. Six conduction edges by internal photoemission were from 0.4 eV too low to 1.4 eV too high. These figures are from before hydrogen was tethered to the anions in the melt. The channel's gap, which the barrier for electrons subtracts, is unchecked, as are the density, the permittivity and the bonds.", "properties": {}}, "caveats": ["The barriers rest on the dipoles of the film's faces, which the potential and the assumed amount of hydrogen set, and the standard errors leave that out. The potential feels no long-range field, and nothing keeps a film unpolarised. So a stack's barriers are for the film's middle, between faces whose own can differ by 2 eV. An insulator that is grown on a sheet may meet it quite differently, and its screening of the sheet's gap isn't included.", "A stack has a gap if r²SCAN gives it over 0.3 eV at its one k-point. The others are averaged in, and the mean is unsound if they are the majority.", "By our own rule, a cell is partly crystallised if its cations' strongest Bragg peak is over half a perfect crystal's. Glassy ones have 0.15 to 0.4 of it, and some lie between.", "The hybrid's gaps of these glasses can miss those of real films by about 2 eV either way. Silica's is 9.9 eV against a measured 8.9 (Afanas'ev and Stesmans, 2000).", "The quick quench leaves defects in some films, such as molecules of water, or silicon with under four anions."], "this_stack": {"electron_barrier_ev": 1.383, "hole_barrier_ev": 2.165, "r2scan_gap_at_one_k_point_ev": 1.501}, "mean_of_all_stacks": {"electron_barrier_ev": 1.248, "hole_barrier_ev": 2.3, "percent_with_a_gap": 93.75}, "partly_crystallised": false, "strongest_bragg_peak_of_the_cations": 0.155, "closest_pair_across_without_hydrogen": {"atoms": "Te–Al", "angstrom": 2.87}, "hydrogens_on_no_anion": 0, "oxygens_with_two_or_more_hydrogens": 0, "quench_ps": 14.7, "structure_from_learned_potential": {"lattice_angstrom": [[12.271, 0.0, 0.0], [-6.135, 10.627, 0.0], [0.0, 0.0, 26.06]], "sites_fractional": [["Mo", 0.1528, 0.6519, 0.0711], ["Te", 0.8179, 0.32, 0.0029], ["Te", 0.8177, 0.3182, 0.1414], ["Mo", 0.3185, 0.9867, 0.0708], ["Te", 0.982, 0.6506, 0.0061], ["Te", 0.9861, 0.6536, 0.1404], ["Mo", 0.1529, 0.1529, 0.072], ["Te", 0.8175, 0.8207, 0.0028], ["Te", 0.8186, 0.8205, 0.141], ["Mo", 0.318, 0.4866, 0.0716], ["Te", 0.9856, 0.1536, 0.0041], ["Te", 0.9857, 0.1538, 0.1405], ["Mo", 0.4854, 0.8196, 0.0715], ["Te", 0.1518, 0.4858, 0.0017], ["Te", 0.1523, 0.4872, 0.1405], ["Mo", 0.4849, 0.3195, 0.0718], ["Te", 0.1513, 0.9859, 0.0021], ["Te", 0.1526, 0.9864, 0.1405], ["Mo", 0.652, 0.6542, 0.0723], ["Te", 0.3186, 0.3193, 0.0029], ["Te", 0.3188, 0.3202, 0.1406], ["Mo", 0.8175, 0.9863, 0.0722], ["Te", 0.4853, 0.6526, 0.0027], ["Te", 0.4844, 0.6533, 0.1409], ["Mo", 0.6514, 0.1531, 0.0717], ["Te", 0.3201, 0.8198, 0.0025], ["Te", 0.3172, 0.819, 0.1391], ["Mo", 0.8158, 0.4839, 0.0732], ["Te", 0.4853, 0.1538, 0.0021], ["Te", 0.484, 0.1518, 0.1405], ["Mo", 0.9846, 0.8215, 0.0719], ["Te", 0.6522, 0.4869, 0.0036], ["Te", 0.6501, 0.4862, 0.1413], ["Mo", 0.9852, 0.3214, 0.072], ["Te", 0.6515, 0.9867, 0.0027], ["Te", 0.6503, 0.9856, 0.1407], ["O", 0.1858, 0.8019, 0.8037], ["Al", 0.2266, 0.9032, 0.4101], ["O", 0.5364, 0.6106, 0.6909], ["O", 0.1758, 0.9177, 0.7244], ["Zr", 0.3528, 0.8873, 0.5445], ["O", 0.6308, 0.2739, 0.8184], ["O", 0.9694, 0.4516, 0.3972], ["O", 0.6506, 0.0486, 0.8022], ["Zr", 0.1346, 0.6045, 0.3778], ["Al", 0.2998, 0.1287, 0.3699], ["O", 0.7199, 0.7786, 0.4357], ["O", 0.4764, 0.9024, 0.6772], ["O", 0.7838, 0.9301, 0.8271], ["O", 0.0924, 0.7424, 0.4096], ["N", 0.2476, 0.4504, 0.5863], ["O", 0.2373, 0.2608, 0.8547], ["O", 0.9311, 0.1759, 0.4068], ["O", 0.8431, 0.2409, 0.5731], ["Zr", 0.0574, 0.6362, 0.5517], ["Al", 0.6834, 0.2435, 0.6664], ["O", 0.4863, 0.1191, 0.5313], ["O", 0.6644, 0.0734, 0.2677], ["O", 0.9849, 0.933, 0.5686], ["O", 0.3651, 0.1365, 0.6711], ["Al", 0.7086, 0.5876, 0.3489], ["O", 0.7162, 0.4552, 0.3313], ["Zr", 0.8162, 0.8334, 0.5085], ["N", 0.2568, 0.7044, 0.5719], ["O", 0.8426, 0.0726, 0.7248], ["O", 0.2259, 0.1361, 0.7581], ["N", 0.3722, 0.514, 0.4899], ["N", 0.8272, 0.3912, 0.6857], ["Al", 0.7923, 0.5584, 0.5006], ["O", 0.4066, 0.0187, 0.7649], ["O", 0.3554, 0.9796, 0.608], ["Al", 0.2302, 0.1416, 0.6899], ["Zr", 0.0839, 0.711, 0.7345], ["Zr", 0.0117, 0.3527, 0.444], ["O", 0.1847, 0.4749, 0.4019], ["O", 0.4278, 0.3701, 0.7961], ["N", 0.469, 0.2127, 0.3895], ["Al", 0.7723, 0.9139, 0.6899], ["O", 0.6704, 0.1602, 0.3798], ["O", 0.9493, 0.1485, 0.8759], ["O", 0.18, 0.8428, 0.5146], ["N", 0.9086, 0.7318, 0.4894], ["O", 0.4491, 0.5887, 0.392], ["O", 0.4465, 0.8121, 0.8607], ["Al", 0.7585, 0.0991, 0.4215], ["O", 0.5484, 0.9387, 0.5659], ["Zr", 0.2374, 0.9946, 0.7983], ["Al", 0.8717, 0.1419, 0.5323], ["O", 0.9285, 0.6481, 0.6904], ["Zr", 0.7071, 0.2783, 0.5396], ["Zr", 0.3409, 0.9559, 0.6874], ["Zr", 0.8898, 0.842, 0.8355], ["N", 0.0398, 0.1995, 0.5554], ["O", 0.064, 0.992, 0.8445], ["N", 0.2687, 0.1319, 0.5357], ["Zr", 0.7874, 0.8444, 0.3652], ["Zr", 0.0541, 0.3744, 0.5803], ["O", 0.6395, 0.8455, 0.7352], ["O", 0.9978, 0.3036, 0.661], ["O", 0.7042, 0.1116, 0.6531], ["N", 0.6998, 0.5363, 0.7505], ["Zr", 0.4218, 0.1804, 0.5957], ["Al", 0.564, 0.1247, 0.7832], ["O", 0.9678, 0.9792, 0.357], ["O", 0.773, 0.9815, 0.5226], ["O", 0.5015, 0.9447, 0.3541], ["N", 0.0377, 0.5268, 0.6164], ["O", 0.6821, 0.5486, 0.6255], ["O", 0.6247, 0.2209, 0.7286], ["O", 0.2712, 0.3041, 0.6908], ["Zr", 0.415, 0.1773, 0.4723], ["Al", 0.5945, 0.958, 0.6299], ["O", 0.3559, 0.1181, 0.8475], ["O", 0.6367, 0.5335, 0.5143], ["Al", 0.0807, 0.144, 0.8493], ["Zr", 0.7638, 0.4115, 0.7609], ["O", 0.9392, 0.491, 0.8813], ["O", 0.1446, 0.2844, 0.4585], ["O", 0.1707, 0.6677, 0.308], ["O", 0.8675, 0.0302, 0.6332], ["Zr", 0.6645, 0.3663, 0.3974], ["N", 0.6242, 0.282, 0.6083], ["Zr", 0.3247, 0.8405, 0.3134], ["O", 0.9756, 0.9899, 0.4713], ["Al", 0.6048, 0.8963, 0.5104], ["Zr", 0.055, 0.1042, 0.4099], ["Zr", 0.2585, 0.7259, 0.8535], ["Zr", 0.3623, 0.4707, 0.6498], ["Zr", 0.2401, 0.3089, 0.7714], ["O", 0.7402, 0.9864, 0.3645], ["O", 0.819, 0.2056, 0.4779], ["O", 0.3597, 0.6453, 0.6561], ["O", 0.0516, 0.2015, 0.7906], ["O", 0.3268, 0.4893, 0.7462], ["Al", 0.8265, 0.6887, 0.723], ["Al", 0.9815, 0.6416, 0.8982], ["O", 0.4235, 0.884, 0.2508], ["Zr", 0.5592, 0.6013, 0.4592], ["Zr", 0.268, 0.312, 0.5342], ["O", 0.3149, 0.7591, 0.3908], ["Al", 0.389, 0.2724, 0.853], ["O", 0.9653, 0.704, 0.5962], ["O", 0.144, 0.7321, 0.9053], ["Zr", 0.8289, 0.5138, 0.6265], ["O", 0.8579, 0.7134, 0.3703], ["Al", 0.4913, 0.763, 0.6974], ["N", 0.1754, 0.5514, 0.8223], ["N", 0.2328, 0.2355, 0.3637], ["O", 0.5935, 0.677, 0.8179], ["O", 0.6143, 0.9667, 0.4489], ["N", 0.4125, 0.3527, 0.5912], ["Al", 0.45, 0.8657, 0.4286], ["N", 0.8808, 0.7111, 0.8879], ["O", 0.6213, 0.304, 0.4746], ["Al", 0.9963, 0.4416, 0.6818], ["Al", 0.2131, 0.6451, 0.6442], ["N", 0.2988, 0.9801, 0.3449], ["O", 0.6086, 0.5059, 0.4043], ["O", 0.393, 0.9769, 0.439], ["Al", 0.0135, 0.0737, 0.6022], ["Al", 0.8649, 0.1541, 0.6651], ["Zr", 0.386, 0.6321, 0.5469], ["Al", 0.6582, 0.0442, 0.3317], ["O", 0.9265, 0.7834, 0.7729], ["Zr", 0.8484, 0.1297, 0.7986], ["Zr", 0.5416, 0.5462, 0.7655], ["O", 0.11, 0.0721, 0.6482], ["N", 0.1362, 0.5656, 0.7126], ["Al", 0.2576, 0.584, 0.7594], ["O", 0.9446, 0.5448, 0.7797], ["Al", 0.9986, 0.4667, 0.824], ["O", 0.8193, 0.5212, 0.4372], ["O", 0.5107, 0.5995, 0.5944], ["Al", 0.4791, 0.0714, 0.3796], ["N", 0.8126, 0.7902, 0.675], ["Zr", 0.5802, 0.837, 0.8095], ["Al", 0.6561, 0.6958, 0.6356], ["Al", 0.9274, 0.6862, 0.4236], ["O", 0.8894, 0.3095, 0.7987], ["O", 0.5882, 0.7429, 0.513], ["Al", 0.9034, 0.8026, 0.6135], ["O", 0.5058, 0.3531, 0.8982], ["Zr", 0.12, 0.9706, 0.5073], ["N", 0.2073, 0.0394, 0.432], ["O", 0.4062, 0.7314, 0.7594], ["O", 0.6638, 0.6942, 0.3252], ["O", 0.6297, 0.8364, 0.6429], ["O", 0.3794, 0.3212, 0.4653], ["Zr", 0.3008, 0.4038, 0.4168], ["N", 0.8338, 0.4741, 0.5474], ["O", 0.0538, 0.4614, 0.511], ["O", 0.2109, 0.7758, 0.6717], ["Al", 0.5652, 0.4906, 0.5765], ["O", 0.4204, 0.7958, 0.4912], ["O", 0.7614, 0.7549, 0.5779], ["H", 0.5089, 0.9524, 0.2446], ["H", 0.2094, 0.2497, 0.3276], ["H", 0.7332, 0.1403, 0.2496], ["H", 0.5023, 0.6127, 0.3614], ["H", 0.9071, 0.1091, 0.9074], ["H", 0.7905, 0.6448, 0.8971], ["H", 0.5412, 0.4426, 0.8993], ["H", 0.6226, 0.2893, 0.8541]]}, "structure_after_r2scan": {"lattice_angstrom": [[12.271, 0.0, 0.0], [-6.135, 10.627, 0.0], [0.0, 0.0, 26.06]], "sites_fractional": [["Mo", 0.1482, 0.6121, 0.0711], ["Te", 0.7999, 0.2793, 0.0011], ["Te", 0.8015, 0.2795, 0.1447], ["Mo", 0.2871, 0.932, 0.0723], ["Te", 0.9651, 0.6131, 0.0109], ["Te", 0.9691, 0.6138, 0.1362], ["Mo", 0.149, 0.1125, 0.0732], ["Te", 0.7989, 0.7817, 0.0031], ["Te", 0.8025, 0.781, 0.1461], ["Mo", 0.2863, 0.4317, 0.0727], ["Te", 0.9669, 0.1121, 0.0109], ["Te", 0.9695, 0.1153, 0.1371], ["Mo", 0.4687, 0.7927, 0.0739], ["Te", 0.1342, 0.4449, 0.9997], ["Te", 0.1345, 0.4479, 0.1439], ["Mo", 0.4681, 0.2939, 0.0729], ["Te", 0.1343, 0.9464, 0.0006], ["Te", 0.1357, 0.9462, 0.1447], ["Mo", 0.6485, 0.6138, 0.0748], ["Te", 0.3012, 0.2789, 0.0012], ["Te", 0.3013, 0.2799, 0.1445], ["Mo", 0.787, 0.9334, 0.0747], ["Te", 0.4688, 0.6126, 0.0099], ["Te", 0.466, 0.6115, 0.1375], ["Mo", 0.6479, 0.113, 0.0733], ["Te", 0.3059, 0.7809, 0.0013], ["Te", 0.2979, 0.7765, 0.1434], ["Mo", 0.7866, 0.4319, 0.0736], ["Te", 0.4683, 0.1137, 0.0088], ["Te", 0.4667, 0.1126, 0.1363], ["Mo", 0.9678, 0.7954, 0.0732], ["Te", 0.636, 0.4491, 0.0027], ["Te", 0.6341, 0.4453, 0.1455], ["Mo", 0.9679, 0.2948, 0.0726], ["Te", 0.6349, 0.9462, 0.0021], ["Te", 0.6334, 0.9462, 0.1454], ["O", 0.1879, 0.8095, 0.8047], ["Al", 0.23, 0.9132, 0.4088], ["O", 0.5405, 0.6177, 0.6907], ["O", 0.1809, 0.9273, 0.7243], ["Zr", 0.3536, 0.8917, 0.5457], ["O", 0.6334, 0.2782, 0.8184], ["O", 0.9746, 0.4618, 0.3947], ["O", 0.6541, 0.0537, 0.8024], ["Zr", 0.1406, 0.6165, 0.3761], ["Al", 0.3036, 0.1402, 0.3701], ["O", 0.7227, 0.7897, 0.4354], ["O", 0.4811, 0.9097, 0.6775], ["O", 0.7894, 0.9366, 0.8266], ["O", 0.0966, 0.7521, 0.409], ["N", 0.2512, 0.4568, 0.5858], ["O", 0.2404, 0.269, 0.8537], ["O", 0.9337, 0.1848, 0.4072], ["O", 0.8475, 0.2501, 0.5722], ["Zr", 0.0575, 0.6432, 0.5515], ["Al", 0.687, 0.2499, 0.6665], ["O", 0.496, 0.1338, 0.5311], ["O", 0.671, 0.096, 0.2669], ["O", 0.9884, 0.9409, 0.5683], ["O", 0.3713, 0.145, 0.6714], ["Al", 0.7119, 0.5966, 0.349], ["O", 0.7185, 0.464, 0.3308], ["Zr", 0.8196, 0.8416, 0.5085], ["N", 0.26, 0.7109, 0.5721], ["O", 0.846, 0.0792, 0.7252], ["O", 0.2295, 0.1441, 0.7577], ["N", 0.3767, 0.5216, 0.4899], ["N", 0.8305, 0.3971, 0.6861], ["Al", 0.7943, 0.5649, 0.4995], ["O", 0.4096, 0.024, 0.7655], ["O", 0.3652, 0.9901, 0.6083], ["Al", 0.235, 0.1483, 0.6897], ["Zr", 0.0876, 0.7196, 0.7351], ["Zr", 0.015, 0.3642, 0.4431], ["O", 0.19, 0.4877, 0.4023], ["O", 0.4296, 0.3787, 0.7949], ["N", 0.474, 0.2236, 0.3891], ["Al", 0.7767, 0.9212, 0.6903], ["O", 0.6764, 0.1734, 0.3799], ["O", 0.955, 0.1549, 0.8769], ["O", 0.1803, 0.8472, 0.5156], ["N", 0.9098, 0.7393, 0.4884], ["O", 0.4521, 0.5964, 0.3918], ["O", 0.448, 0.8165, 0.8594], ["Al", 0.7612, 0.1084, 0.4209], ["O", 0.5502, 0.9437, 0.5658], ["Zr", 0.2383, 0.0015, 0.7987], ["Al", 0.8758, 0.1513, 0.5313], ["O", 0.9335, 0.6547, 0.6897], ["Zr", 0.7113, 0.2869, 0.5388], ["Zr", 0.3467, 0.9641, 0.6881], ["Zr", 0.8921, 0.8455, 0.8351], ["N", 0.0441, 0.2082, 0.5549], ["O", 0.067, 0.9978, 0.8427], ["N", 0.2749, 0.1387, 0.535], ["Zr", 0.7885, 0.8536, 0.3647], ["Zr", 0.057, 0.3824, 0.5806], ["O", 0.6436, 0.8524, 0.7351], ["O", 0.0012, 0.312, 0.6608], ["O", 0.7088, 0.119, 0.6523], ["N", 0.7042, 0.5417, 0.7499], ["Zr", 0.4284, 0.1899, 0.5962], ["Al", 0.5672, 0.1297, 0.7834], ["O", 0.9693, 0.9888, 0.3581], ["O", 0.7755, 0.991, 0.5213], ["O", 0.5066, 0.9599, 0.3506], ["N", 0.0408, 0.5347, 0.6162], ["O", 0.6852, 0.557, 0.6249], ["O", 0.6275, 0.225, 0.7285], ["O", 0.276, 0.3106, 0.69], ["Zr", 0.4226, 0.1891, 0.4717], ["Al", 0.5982, 0.9649, 0.6297], ["O", 0.3575, 0.126, 0.847], ["O", 0.6401, 0.5429, 0.514], ["Al", 0.0845, 0.1504, 0.8489], ["Zr", 0.7673, 0.4159, 0.7618], ["O", 0.9383, 0.4924, 0.8812], ["O", 0.1465, 0.2949, 0.4583], ["O", 0.1771, 0.6812, 0.3066], ["O", 0.873, 0.0385, 0.6336], ["Zr", 0.6718, 0.3733, 0.3961], ["N", 0.6321, 0.2938, 0.6085], ["Zr", 0.3289, 0.8562, 0.311], ["O", 0.9798, 0.9987, 0.4718], ["Al", 0.6068, 0.9042, 0.5097], ["Zr", 0.058, 0.1132, 0.4105], ["Zr", 0.259, 0.7315, 0.8551], ["Zr", 0.3655, 0.479, 0.6507], ["Zr", 0.242, 0.3162, 0.7705], ["O", 0.7429, 0.9979, 0.3633], ["O", 0.8213, 0.2157, 0.4774], ["O", 0.3643, 0.6542, 0.6553], ["O", 0.0543, 0.2075, 0.7903], ["O", 0.3271, 0.4955, 0.7437], ["Al", 0.8323, 0.695, 0.7229], ["Al", 0.9796, 0.6405, 0.9015], ["O", 0.4242, 0.9139, 0.2473], ["Zr", 0.5633, 0.6098, 0.4586], ["Zr", 0.2713, 0.3194, 0.534], ["O", 0.3204, 0.7734, 0.3892], ["Al", 0.3917, 0.2808, 0.8518], ["O", 0.965, 0.7096, 0.5953], ["O", 0.1428, 0.732, 0.9073], ["Zr", 0.8292, 0.5182, 0.6266], ["O", 0.8608, 0.7236, 0.3701], ["Al", 0.4958, 0.7705, 0.6972], ["N", 0.178, 0.5598, 0.8219], ["N", 0.2353, 0.2451, 0.364], ["O", 0.6026, 0.6854, 0.8171], ["O", 0.6165, 0.975, 0.4479], ["N", 0.4167, 0.3592, 0.59], ["Al", 0.4523, 0.8762, 0.4286], ["N", 0.8846, 0.7161, 0.888], ["O", 0.6261, 0.3184, 0.474], ["Al", 0.0002, 0.4507, 0.6821], ["Al", 0.2168, 0.6536, 0.6447], ["N", 0.3025, 0.9925, 0.3447], ["O", 0.6147, 0.5165, 0.4047], ["O", 0.3976, 0.9884, 0.4375], ["Al", 0.0177, 0.0822, 0.6018], ["Al", 0.8693, 0.1617, 0.6659], ["Zr", 0.3898, 0.64, 0.5472], ["Al", 0.6648, 0.0601, 0.3301], ["O", 0.9341, 0.7877, 0.7728], ["Zr", 0.8518, 0.1351, 0.7997], ["Zr", 0.5472, 0.5537, 0.765], ["O", 0.118, 0.0813, 0.6463], ["N", 0.1405, 0.575, 0.7123], ["Al", 0.261, 0.5918, 0.7592], ["O", 0.948, 0.5499, 0.7793], ["Al", 0.0007, 0.4721, 0.8243], ["O", 0.825, 0.5301, 0.4362], ["O", 0.5138, 0.6064, 0.5944], ["Al", 0.4815, 0.0818, 0.3777], ["N", 0.8172, 0.7973, 0.6752], ["Zr", 0.584, 0.8437, 0.8095], ["Al", 0.6597, 0.7032, 0.6353], ["Al", 0.9312, 0.6954, 0.4228], ["O", 0.8922, 0.3148, 0.7987], ["O", 0.59, 0.7508, 0.5128], ["Al", 0.907, 0.8106, 0.6136], ["O", 0.5136, 0.3608, 0.8948], ["Zr", 0.1245, 0.9786, 0.5071], ["N", 0.2102, 0.048, 0.4318], ["O", 0.4115, 0.7364, 0.7588], ["O", 0.6656, 0.7023, 0.3253], ["O", 0.6336, 0.8435, 0.643], ["O", 0.3794, 0.3271, 0.4648], ["Zr", 0.3027, 0.4135, 0.4165], ["N", 0.8371, 0.4824, 0.5468], ["O", 0.0558, 0.4698, 0.5103], ["O", 0.216, 0.785, 0.6721], ["Al", 0.5686, 0.4989, 0.576], ["O", 0.4229, 0.8058, 0.4909], ["O", 0.7654, 0.7651, 0.578], ["H", 0.5102, 0.9819, 0.2419], ["H", 0.2116, 0.2595, 0.328], ["H", 0.7364, 0.1646, 0.248], ["H", 0.506, 0.6203, 0.3612], ["H", 0.9168, 0.1176, 0.9093], ["H", 0.7971, 0.6625, 0.9035], ["H", 0.5523, 0.4506, 0.8974], ["H", 0.6193, 0.2965, 0.8532]]}, "definitions": "The barrier for holes is the channel's valence edge less the insulator's, and that for electrons is the insulator's conduction edge less the channel's. By our own rule, the glass's valence edge passes over one filled level for every 20 anions, which in oxides usually puts it 0.2 to 0.7 eV under the highest, and with nitrogen can put it further. Its conduction edge passes over up to as many empty levels that are spread over fewer than ten atoms.", "run_times": ["r²SCAN and HSE06 on the channel in our DFT code, 2 runs (3 to 12 atoms): 17 to 235 s each on 16 vCPUs (AMD EPYC, Intel Xeon).", "melt, quench and vibrations of the glass with PET-MAD, 6 runs (114 atoms): 2,313 to 2,635 s each on 4 vCPUs (AMD EPYC).", "r²SCAN relaxation of the glass in our DFT code, 6 runs (114 atoms): 119 to 658 s each on 16 vCPUs (AMD EPYC).", "levels of the glass in our DFT code, once with HSE06 and twice with dielectric-dependent PBE0, 6 runs (114 atoms): 182 to 425 s each on 16 vCPUs (AMD EPYC, Intel Xeon).", "melt and quench of the film with PET-MAD, 16 runs (167 atoms): 1,622 to 3,018 s each on 4 vCPUs (AMD EPYC, Intel Xeon).", "relaxation of the sheet on the film with PET-MAD and D3, 16 runs (203 atoms): 505 to 821 s each on 4 vCPUs (AMD EPYC).", "r²SCAN+rVV10 relaxation of the stack in our DFT code, 16 runs (203 atoms): 122 to 221 s each on 16 vCPUs (AMD EPYC, Intel Xeon)."]}